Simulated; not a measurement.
{"formula": "Cs4GeCl6", "space_group": "R-3c", "property": "relaxed structure and formation energy", "method": {"name": "r²SCAN+rVV10", "program": "dft"}, "notes": ["A learned potential took the relaxation's first steps, and DFT finished it. No distortion of lower symmetry was looked for, except any that an order of spins or orbitals brings, so the crystal may be unstable against one.", "The hull is built from a list of measured and predicted phases of these elements, in the same method. Most of those were relaxed by a learned potential and then loosely by DFT, which in a few left the potential's cell as it was.", "A label such as Cs1 counts that element's sites, in the structure's order.", "The formation energy is relative to bcc Cs, diamond Ge and Cl₂ molecules.", "Our list of phases has no other structure of this formula, so none was compared.", "The gap of a halide in r²SCAN+rVV10 is typically 25 to 35% too narrow, by our tests."], "values": {"formation_energy_eV_per_atom": -1.979, "energy_above_hull_meV_per_atom": 25, "cohesive_energy_eV_per_atom": 3.35, "band_gap_eV": 4.05, "gap_is_direct": true, "least_direct_gap_eV": 4.05, "density_g_per_cm3": 3.49, "volume_Å3_per_atom": 35.38, "magnetic_order": "none", "dimensions_of_bonding": 3, "is_polar": false, "nearest_neighbours_Å": {"Ge–Cl": 2.71, "Cs–Cl": 3.37}, "neighbours": {"Cs1": "6 Cl at 3.37 Å [distorted CsCl₆ trigonal prism]", "Cs2": "8 Cl at 3.47 to 3.60 Å", "Ge": "6 Cl at 2.71 Å [GeCl₆ octahedron]", "Cl": "1 Ge at 2.71 Å and 5 Cs at 3.37 to 3.60 Å"}, "lowest_mixture_of_other_formulas": [{"formula": "CsCl", "space_group": "Pm-3m", "share_of_atoms": 0.545, "formation_energy_eV_per_atom": -2.341, "structure_is_from": "the Materials Project"}, {"formula": "CsGeCl3", "space_group": "R3m", "share_of_atoms": 0.455, "formation_energy_eV_per_atom": -1.599, "structure_is_from": "the Materials Project"}], "energy_above_that_mixture_meV_per_atom": 25}, "structure": {"cell": {"a": 12.809, "c": 16.435}, "sites": [["Cs", "6a", 0, 0, 0.25], ["Cs", "18e", 0.3687, 0, 0.25], ["Ge", "6b", 0, 0, 0], ["Cl", "36f", 0.023, 0.1828, 0.4048]], "relaxed_in": "r²SCAN+rVV10", "before_relaxation": {"source": "a guess, made by putting other elements into another crystal's structure, and relaxing or resizing it with learned potentials", "space_group": "R-3c", "cell": {"a": 13.025, "c": 16.413}, "sites": [["Cs", "6a", 0, 0, 0.25], ["Cs", "18e", 0.3688, 0, 0.25], ["Ge", "6b", 0, 0, 0], ["Cl", "36f", 0.023, 0.1811, 0.4049]]}}, "notes_on_the_results": {"notes": ["The relaxed crystal is itself among the listed phases, one built by analogy with a form of Cs₄PbCl₆.", "No moments survive from a start with parallel spins.", "The band gap is direct, at Γ."], "on_the_method": {"known_error": "On compounds with a large volume per atom in our tests, it missed measured formation enthalpies by 0.06 eV per atom and volumes by 1.7% on average. Its competing phases and elements may have used any of our builds. Put on one zero, their energies agreed within 0.13 meV per atom in nine of ten, but about one magnetic run in fifty ended in another state."}}, "run_times": {"relaxation_and_ground_state": ["The learned potential PET-MAD, first guess at the structure, which DFT may not use (22 atoms): 8 s on 4 vCPUs (AMD EPYC).", "r²SCAN+rVV10 single point (22 atoms, 3×3×3 k-mesh, spin-polarised): 17 s on 16 vCPUs (Intel Xeon).", "r²SCAN+rVV10 relaxation, 2 runs (22 atoms): 10 s (54 k-points, 2 steps) and 13 s (3×3×3 k-mesh, 5 steps) on 16 vCPUs (Intel Xeon).", "r²SCAN+rVV10 single point with band energies, 2 runs (22 atoms, 3×3×3 k-mesh): 7 s (bands at 3 k-points) and 25 s (bands at 24 k-points) on 16 vCPUs (Intel Xeon).", "Together these used 20 vCPU-minutes."]}}